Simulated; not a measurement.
{"formula": "PbMgF6", "space_group": "R-3", "property": "dielectric response", "method": {"name": "r²SCAN perturbation theory, at 0 K", "program": "dft", "known_error": "In our tests of r²SCAN on salts of Pb or Bi, without spin–orbit coupling, the static permittivity was typically 17% from the measured one and up to 68% (12 crystals), and no electronic permittivity under 10 was compared with a measurement."}, "notes": ["The indices and the reflectance, at normal incidence, hold well below the gap and above the vibrations, and the polarisability is by Clausius and Mossotti's relation. A single permittivity is a mean over directions, and the single index and the reflectance follow from the mean electronic permittivity. The principal indices are listed lowest first, and the birefringence is their spread.", "Tensors have x along a and y in the plane of a and b, and a Born tensor is that of the atom at its site's listed position, with a row for each direction of the field.", "The listed frequencies are harmonic, at Γ and transverse, with each degenerate set given once. Stability away from Γ wasn't calculated.", "The remaining notes are on the crystal's structure and ground state.", "The gap of a halide in r²SCAN is typically 25 to 35% too narrow, by our tests."], "caution": "The crystal's structure or ground state is in some doubt; see the notes after the results.", "values": {"static_permittivity": 5.88, "electronic_permittivity": 2.3, "ionic_permittivity": 3.58, "refractive_index": 1.52, "principal_refractive_indices": [1.513, 1.513, 1.521], "birefringence": 0.008, "reflectance_below_the_gap": 0.042, "electronic_polarisability_Å3_per_formula_unit": 7.93, "static_permittivity_tensor": [[5.67, 0, 0], [0, 5.67, 0], [0, 0, 6.29]], "electronic_permittivity_tensor": [[2.29, 0, 0], [0, 2.29, 0], [0, 0, 2.31]], "born_charges_e": [{"site": "Pb", "mean": 3.71, "tensor": [[3.72, -0.13, 0], [0.13, 3.72, 0], [0, 0, 3.67]]}, {"site": "Mg", "mean": 2.32, "tensor": [[2.24, 0.41, 0], [-0.41, 2.24, 0], [0, 0, 2.49]]}, {"site": "F", "mean": -1.0, "tensor": [[-1.18, -0.23, 0.42], [-0.14, -0.8, 0.17], [0.39, 0.19, -1.03]]}], "infrared_active_frequencies_cm-1": [131, 156, 184, 202, 359, 369, 515, 519], "permittivity_that_each_adds": [0.77, 0.77, 0.69, 0.21, 0.41, 0.1, 0.25, 0.38], "other_optical_frequencies_cm-1": [124, 208, 239, 260, 430, 565], "highest_polar_longitudinal_frequency_cm-1": 607}, "structure": {"cell": {"a": 5.185, "c": 14.162}, "sites": [["Pb", "3a", 0, 0, 0], ["Mg", "3b", 0, 0, 0.5], ["F", "18f", 0.0093, 0.3714, 0.2482]], "relaxed_in": "r²SCAN", "starting_structure": "a measured one from the Crystallography Open Database"}, "ground_state": {"method": "r²SCAN", "program": "dft", "energy_above_hull_meV_per_atom": 0, "magnetic_order": "none"}, "notes_on_the_results": {"notes": ["Of the 3.58 that the ions add to the mean permittivity, 0.77 comes from the vibration at 156 cm⁻¹ (kinetic energy 77% F and 23% Pb), 0.77 from that at 131 cm⁻¹ (93% F) and 0.69 from that at 184 cm⁻¹ (64% F, 19% Pb and 16% Mg). The polar vibrations' mean frequency, weighted by what each adds and taken over inverse squares, is 182 cm⁻¹.", "The lowest optical vibration's kinetic energy is 100% F, and the highest one's 100% F.", "The structure's symmetry forbids piezoelectricity.", "The remaining notes are on the crystal's structure and ground state.", "Learned potentials relaxed some other structures of this formula and put them higher, and DFT didn't calculate them, so one may still be lower."]}, "run_times": {"this_property": ["r²SCAN DFPT Γ-point phonons, permittivity and Born charges with their ground state (8 atoms, 98 k-points, further k-points of its own for the field's response): 14 s on 16 vCPUs (AMD EPYC)."]}}